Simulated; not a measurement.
{"formula": "Rb2(O2)Br2", "space_group": "P-3m1", "property": "relaxed structure and formation energy", "method": {"name": "r²SCAN+rVV10", "program": "dft"}, "notes": ["DFT took every step of the relaxation. No distortion of lower symmetry was looked for, except any that an order of spins or orbitals brings, so the crystal may be unstable against one.", "The hull is built from a list of measured and predicted phases of these elements, in the same method. Most of those were relaxed by a learned potential and then loosely by DFT, which in a few left the potential's cell as it was.", "The formula unit of a net moment is RbOBr.", "The formation energy is relative to bcc Rb, solid Br₂ and O₂ molecules.", "Where the moments lie on non-metals, the gap in r²SCAN+rVV10 can be far narrower than a hybrid functional's.", "r²SCAN+rVV10 can choose the wrong magnetic order, or give one to a crystal that really has none."], "caution": "Some of these results are doubtful; see the notes after them.", "values": {"formation_energy_eV_per_atom": -1.302, "energy_above_hull_meV_per_atom": 44, "cohesive_energy_eV_per_atom": 3.02, "band_gap_eV": 2.06, "gap_is_direct": false, "least_direct_gap_eV": 2.12, "density_g_per_cm3": 2.99, "volume_Å3_per_atom": 33.52, "magnetic_order": "ferromagnetic", "kind_of_order_is_decided_in_this_method": false, "net_moment_μB_per_formula_unit": 1.0, "dimensions_of_bonding": 3, "is_polar": false, "nearest_neighbours_Å": {"O–O": 1.21, "Rb–Br": 3.37}, "neighbours": {"Rb": "5 Br (3 at 3.37, 1 at 3.39 and 1 at 3.41 Å) and 3 O at 3.55 Å [3 more O at 4.08 Å]", "Br": "5 Rb (3 at 3.37, 1 at 3.39 and 1 at 3.41 Å)", "O": "1 O at 1.21 Å and 3 Rb at 3.55 Å"}, "lowest_mixture_of_other_formulas": [{"formula": "RbBr", "space_group": "Pm-3m", "share_of_atoms": 0.667, "formation_energy_eV_per_atom": -1.985, "structure_is_from": "the Materials Project"}, {"formula": "O2", "space_group": "C2/m", "share_of_atoms": 0.333, "formation_energy_eV_per_atom": -0.068, "structure_is_from": "the Materials Project"}], "energy_above_that_mixture_meV_per_atom": 44}, "structure": {"cell": {"a": 5.843, "c": 6.802}, "sites": [["Rb", "2d", "1/3", "2/3", 0.2494], ["Br", "2d", "1/3", "2/3", 0.7484], ["O", "2c", 0, 0, 0.089]], "relaxed_in": "r²SCAN+rVV10", "before_relaxation": {"source": "a calculated one from the Alexandria database", "space_group": "C2/m", "cell": {"a": 10.458, "b": 5.992, "c": 6.955, "beta": 90.54}, "sites": [["Rb", "4i", 0.1663, 0, 0.2514], ["Br", "4i", 0.1652, 0, 0.755], ["O", "4i", 0.4506, 0, 0.4502]]}}, "notes_on_the_results": {"notes": ["The lowest orders that were compared lie within 1 meV per magnetic atom of each other, so in this method the crystal would order only below about 10 K, if at all, unless other pairs of spins couple more strongly.", "The crystal's relaxation began in space group C2/m with 6 atoms in the primitive cell, and ended within 0.03 Å of the higher symmetry of space group P-3m1.", "The RbBr in the mixture lies 3 meV per atom below its usual form, which is in space group Fm-3m (COD 9009737).", "Another structure of this formula, one from Alexandria in space group C2/m, is level with the crystal, and has nearly the same volume.", "The magnetic order is undecided, since the lowest states are too close to rank with confidence.", "The band gap is indirect, from Γ to a point near k = (0.25, 0.08, 0.38). Both edges of the gap belong to the minority spin. The least direct gap within one spin lies at Γ. Here k is in the reciprocal axes of the conventional cell."], "on_the_method": {"known_error": "On compounds with a large volume per atom in our tests, it missed measured formation enthalpies by 0.06 eV per atom and volumes by 1.7% on average. Its competing phases and elements may have used any of our builds. Put on one zero, their energies agreed within 0.13 meV per atom in nine of ten, but about one magnetic run in fifty ended in another state."}}, "run_times": {"relaxation_and_ground_state": ["The learned potential PET-MAD, first guess at the structure, which DFT may not use (6 atoms): 16 s on 4 vCPUs (AMD EPYC).", "r²SCAN+rVV10 single point, 19 runs: from 5 s (6 atoms, 36 k-points, light settings) to 21 s (12 atoms, 16 k-points, spin-polarised, light settings) on 4 vCPUs (Intel Xeon), summing to 3.7 min.", "r²SCAN+rVV10 single point (12 atoms, 126 k-points, spin-polarised): 38 s on 16 vCPUs (Intel Xeon).", "r²SCAN+rVV10 relaxation, 11 runs (spin-polarised): from 5 s (6 atoms, 48 k-points, 2 steps) to 29 s (6 atoms, 48 k-points, 12 steps) on 16 vCPUs (Intel Xeon), summing to 2.7 min.", "r²SCAN+rVV10 single point with band energies, 2 runs (6 atoms, 252 k-points, spin-polarised): 6 s (bands at 21 k-points) and 13 s (bands at 79 k-points) on 16 vCPUs (Intel Xeon).", "Together these used 74 vCPU-minutes."]}}